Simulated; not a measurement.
{"formula": "MnGe", "space_group": "C2/m", "property": "plasma frequency and Fermi velocity", "method": {"name": "r²SCAN", "program": "The DFT code and BoltzTraP2 26.3.1", "known_error": "In our tests on 28 metals, its plasma frequencies missed the measured ones by 13% in the median and were mostly too high, most of all in the magnets Fe and FeSn, at 1.7 and 2.6 times the measured."}, "notes": ["BoltzTraP2 interpolated the bands from 595 irreducible k-points. The sums over the Fermi surface are at 300 K, without spin–orbit coupling. The plasma frequency is Drude's, unscreened. All electrons are taken to have one mean free path λ, which isn't calculated. Correlations that make electrons heavier are left out.", "These are the figures of the magnetic order that is given, and can change much with that order.", "The remaining notes are on the crystal's structure and ground state.", "r²SCAN can give a metal moments that are too large, or that the real one lacks, and can choose the wrong order.", "r²SCAN's large moments on Mn made several metals' volumes over 5% too large in our tests."], "caution": "The crystal's structure or ground state is in some doubt; see the notes after the results.", "structure": {"cell": {"a": 12.15, "b": 3.611, "c": 6.471, "beta": 114.19}, "sites": [["Mn", "2a", 0, 0, 0], ["Mn", "2c", 0, 0, 0.5], ["Mn", "4i", 0.2473, 0, 0.3146], ["Ge", "4i", 0.1763, 0, 0.8889], ["Ge", "4i", 0.413, 0, 0.7055]], "relaxed_in": "r²SCAN", "starting_structure": "a calculated one from the Open Quantum Materials Database"}, "values": {"plasma_frequency_eV": 2.33, "rms_fermi_velocity_1e5_m_per_s": 3.28, "resistivity_times_mean_free_path_1e-16_ohm_m2": 31.8, "lowest_plasma_frequency_eV": 1.71, "highest_plasma_frequency_eV": 3.2, "resistivity_times_mean_free_path_along_best_axis_1e-16_ohm_m2": 17.9, "resistivity_times_mean_free_path_along_worst_axis_1e-16_ohm_m2": 55.3}, "ground_state": {"method": "r²SCAN", "program": "dft", "energy_above_hull_meV_per_atom": 53, "magnetic_order": "antiferromagnetic"}, "notes_on_the_results": {"notes": ["The plasma frequency is 3.20 eV along b, 1.79 at 24° from the normal to the ab plane and 1.71 at 2° from [10−1], with a root mean square of 2.33. On their own k-mesh, these sums have 0.31 states per eV and atom at the Fermi level.", "The resistivity times λ is 17.9 × 10⁻¹⁶ Ω m² along b, 49.3 at 24° from [101] and 55.3 at 12° from [10−1], with a harmonic mean of 31.8.", "The remaining notes are on the crystal's structure and ground state.", "The crystal's relaxation moved far from the starting structure.", "Another structure of this formula, one built by analogy with a form of NiGe, in space group P6_3/mmc, lies 22 meV per atom below the crystal."]}, "run_times": {"this_property": ["r²SCAN single point with band energies, 6 runs (16 atoms, 336 k-points, spin-polarised): from 42 s (bands at 83 k-points) to 74 s (bands at 320 k-points) on 16 vCPUs, summing to 6.1 min.", "BoltzTraP2, band interpolation and Boltzmann transport, 3 runs (16 atoms): from 6 s (14 bands, 83 irreducible k-points) to 9 s (16 bands, 595 irreducible k-points) on 4 vCPUs (AMD EPYC), summing to 22 s.", "Together these used 99 vCPU-minutes."]}}